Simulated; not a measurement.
{"formula": "Fe3PtP8", "space_group": "P2/m", "property": "plasma frequency and Fermi velocity", "method": {"name": "r²SCAN", "program": "The DFT code and BoltzTraP2 26.3.1", "known_error": "In our tests on 28 metals, its plasma frequencies missed the measured ones by 13% in the median and were mostly too high, most of all in the magnets Fe and FeSn, at 1.7 and 2.6 times the measured."}, "notes": ["BoltzTraP2 interpolated the bands from 901 irreducible k-points. The sums over the Fermi surface are at 300 K, without spin–orbit coupling. The plasma frequency is Drude's, unscreened. All electrons are taken to have one mean free path λ, which isn't calculated. Correlations that make electrons heavier are left out.", "These are the figures of the magnetic order that is given, and can change much with that order.", "The remaining notes are on the crystal's structure and ground state.", "r²SCAN puts the magnetic metals Cr, Fe and Co too low in energy beside many of their compounds, so one that has been made can seem unstable, most of all where that element is among its competing phases.", "r²SCAN can give a metal moments that are too large, or that the real one lacks, and can choose the wrong order."], "caution": "The crystal's structure or ground state is in some doubt; see the notes after the results.", "structure": {"cell": {"a": 4.925, "b": 2.902, "c": 11.373, "beta": 90.12}, "sites": [["Fe", "1a", 0, 0, 0], ["Fe", "2n", 0.4956, 0.5, 0.7527], ["Pt", "1c", 0, 0, 0.5], ["P", "2m", 0.1755, 0, 0.6975], ["P", "2m", 0.1808, 0, 0.1816], ["P", "2n", 0.3252, 0.5, 0.9362], ["P", "2n", 0.3495, 0.5, 0.428]], "relaxed_in": "r²SCAN", "starting_structure": "a guess, made by putting other elements into a structure that a learned potential had relaxed, and scaling its cell"}, "values": {"plasma_frequency_eV": 2.12, "rms_fermi_velocity_1e5_m_per_s": 4.13, "resistivity_times_mean_free_path_1e-16_ohm_m2": 45.7, "lowest_plasma_frequency_eV": 0.66, "highest_plasma_frequency_eV": 3.15, "resistivity_times_mean_free_path_along_best_axis_1e-16_ohm_m2": 20.7, "resistivity_times_mean_free_path_along_worst_axis_1e-16_ohm_m2": 467}, "ground_state": {"method": "r²SCAN", "program": "dft", "energy_above_hull_meV_per_atom": 91, "magnetic_order": "antiferromagnetic", "kind_of_order_is_decided_in_this_method": false}, "notes_on_the_results": {"notes": ["The plasma frequency is 3.15 eV along b, 1.74 at 4° from a and 0.66 at 4° from the normal to the ab plane, with a root mean square of 2.12. On their own k-mesh, these sums have 0.14 states per eV and atom at the Fermi level.", "The resistivity times λ is 20.7 × 10⁻¹⁶ Ω m² along b, 65.6 at 4° from a and 467 at 4° from the normal to the ab plane, with a harmonic mean of 45.7.", "The remaining notes are on the crystal's structure and ground state.", "The magnetic order is undecided, since the lowest states are too close to rank with confidence."]}, "run_times": {"this_property": ["r²SCAN single point with band energies, 6 runs (12 atoms, 504 k-points, spin-polarised): from 32 s (bands at 124 k-points) to 66 s (bands at 320 k-points) on 16 vCPUs (AMD EPYC), summing to 4.5 min.", "BoltzTraP2, band interpolation and Boltzmann transport, 3 runs (12 atoms, 6 bands): from 3 s (124 irreducible k-points) to 5 s (901 irreducible k-points) on 4 vCPUs (AMD EPYC), summing to 11 s.", "Together these used 73 vCPU-minutes."]}}